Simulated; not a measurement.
{"formula": "Ni2B", "space_group": "I4/mcm", "property": "relaxed structure and ground state", "method": {"name": "B3LYP", "program": "dft", "in_general": "The crystal is relaxed with density functional theory in a plane-wave PAW code, using B3LYP, a hybrid functional that was fitted to molecules, with a fifth of exact exchange, with spin. DFT starts from a learned potential's guess (PET-MAD or PET-OMat) where that lies near the starting structure, and from the starting structure too where the guess goes far. A few collinear magnetic orders are tried wherever a moment survives, and the relaxation keeps the starting symmetry unless such an order lowers it. All this is at 0 K, for perfectly ordered crystals, without zero-point energy, spin–orbit coupling, a Hubbard U or long-range dispersion forces. Here r²SCAN relaxes each crystal first and searches its magnetic orders. B3LYP then relaxes it again on a coarser k-mesh, and its energy is corrected to the usual mesh by the change that r²SCAN shows between the two. In HSE06, where we tested it, that leaves an error of about 2 meV per atom in an insulator, and up to 20 in a metal. Where both functionals give a crystal no moments and a gap of over 0.15 eV, and r²SCAN shows that the coarser mesh displaces its structure, that is corrected in the same way.", "caveats": ["Elemental Ni's magnetic order and energy are in doubt, since its d orbitals have several states. In our tests in HSE06, a ferromagnet of lower symmetry lay 0.05 eV per atom below the cubic one that was compared."]}, "notes": ["B3LYP began from r²SCAN's result, and ran on a coarser k-mesh. Its energy is corrected to the usual mesh by the change that r²SCAN shows between the two, which in a metal leaves it uncertain by 5 to 20 meV per atom.", "Elemental Ni's magnetic order and energy are in doubt, since its d orbitals have several states. In our tests in HSE06, a ferromagnet of lower symmetry lay 0.05 eV per atom below the cubic one that was compared."], "values": {"volume_Å3_per_atom": 8.84, "density_g_per_cm3": 8.02, "formation_energy_eV_per_atom": -0.131, "band_gap_eV": 0.0, "magnetic_order": "none"}, "structure": {"cell": {"a": 4.946, "c": 4.338}, "sites": [["Ni", "8h", 0.1722, 0.6722, 0], ["B", "4a", 0, 0, 0.25]], "relaxed_in": "B3LYP", "starting_structure": "a measured one from the Crystallography Open Database", "before_relaxation": {"space_group": "I4/mcm", "cell": {"a": 4.991, "c": 4.247}, "sites": [["Ni", "8h", 0.1677, 0.6677, 0], ["B", "4a", 0, 0, 0.25]]}}, "measured": ["Measured at an unlisted temperature: a = 4.991 Å and c = 4.247 Å (Havinga et al., Journal of the Less Common Metals, 1972; COD 1511265). The relaxed volume is 0.3% larger. In the measured cell, the relaxed fractional coordinates put every atom within 0.04 Å of its measured place."], "notes_on_the_results": {"notes": ["Relaxed Ni₂B: space group I4/mcm, 6 atoms in the primitive cell, 8.84 Å³ per atom, 8.02 g/cm³", "Neighbours: Ni has 4 B at 2.13 Å and 11 Ni at 2.41 to 2.76 Å. B has 8 Ni at 2.13 Å and 2 B at 2.17 Å.", "Formation energy: −0.131 eV per atom, from ferromagnetic fcc Ni (space group Fm-3m) and α-rhombohedral B (space group R-3m).", "Magnetism: no moments. No lower state with moments came from a search in r²SCAN, or from a start with high spins in B3LYP.", "r²SCAN had relaxed the crystal to 8.53 Å³ per atom.", "Band gap (B3LYP): none, so it is a metal."]}, "run_times": {"this_calculation": ["r²SCAN single point, 14 runs: from 4 s (6 atoms, 6×6×6 k-mesh) to 15 s (12 atoms, 360 k-points, spin-polarised, light settings) on 4 vCPUs (AMD EPYC), summing to 2.1 min.", "r²SCAN relaxation (6 atoms, 9×9×9 k-mesh, 9 steps): 11 s on 4 vCPUs (AMD EPYC).", "B3LYP single point, 3 runs (6 atoms, 6×6×6 k-mesh): from 28 s to 61 s (spin-polarised) on 16 vCPUs, summing to 2.5 min.", "B3LYP relaxation (6 atoms, 6×6×6 k-mesh, 8 steps): 83 s on 16 vCPUs (AMD EPYC).", "Together these used 71 vCPU-minutes."]}}